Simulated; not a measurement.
{"formula": "NaCuC2", "space_group": "P4/mmm", "property": "relaxed structure and formation energy", "method": {"name": "r²SCAN", "program": "our DFT code", "known_error": "On alloys and other crystals with few anions or none in our tests, it missed measured formation enthalpies by 0.05 eV per atom and volumes by 1.5% on average. Its competing phases and elements may have used any of our builds. Put on one zero, their energies agreed within 0.13 meV per atom in nine of ten, but about one magnetic run in fifty ended in another state."}, "notes": ["A learned potential took the relaxation's first steps, and DFT finished it. No distortion of lower symmetry was looked for, except any that an order of spins or orbitals brings, so the crystal may be unstable against one.", "The hull is built from a list of measured and predicted phases of these elements, in the same method. Most of those were relaxed by a learned potential and then loosely by DFT, which in a few left the potential's cell as it was.", "In our tests the cohesive energies of 22 transition metals missed by 0.4 eV per atom on average, and a compound carries its elements' errors in proportion.", "The formation energy is relative to bcc Na, fcc Cu and graphite.", "Our list of phases has no other structure of this formula, so none was compared.", "In an intermetallic compound, boride, carbide or silicide of a transition metal, the gap in r²SCAN can be too wide as well as too narrow."], "values": {"formation_energy_eV_per_atom": 0.282, "energy_above_hull_meV_per_atom": 283, "cohesive_energy_eV_per_atom": 4.77, "band_gap_eV": 1.05, "gap_is_direct": false, "least_direct_gap_eV": 1.14, "density_g_per_cm3": 2.69, "volume_Å3_per_atom": 17.04, "magnetic_order": "none", "dimensions_of_bonding": 3, "is_polar": false, "nearest_neighbours_Å": {"C–C": 1.24, "Cu–C": 1.83, "Na–C": 2.71}, "neighbours": {"Na": "8 C at 2.71 Å", "Cu": "2 C at 1.83 Å (180° apart)", "C": "1 C at 1.24 Å, 1 Cu at 1.83 Å (C–C–Cu 180°) and 4 Na at 2.71 Å"}, "shortest_distances_of_other_pairs_Å": {"Na–Cu": 3.6, "Na–Na": 3.73, "Cu–Cu": 3.73}, "lowest_mixture_of_other_formulas": [{"formula": "NaC64", "space_group": "P6_3/mmc", "share_of_atoms": 0.508, "formation_energy_eV_per_atom": -0.001, "structure_is_from": "the Materials Project"}, {"formula": "Cu", "share_of_atoms": 0.25}, {"formula": "Na", "share_of_atoms": 0.242}], "energy_above_that_mixture_meV_per_atom": 283}, "structure": {"cell": {"a": 3.725, "c": 4.913}, "sites": [["Na", "1a", 0, 0, 0], ["Cu", "1d", 0.5, 0.5, 0.5], ["C", "2h", 0.5, 0.5, 0.1266]], "relaxed_in": "r²SCAN", "before_relaxation": {"source": "a calculated one from the Materials Cloud three-dimensional crystals database, as copied in the data set Massive Atomic Diversity", "space_group": "P4/mmm", "cell": {"a": 3.717, "c": 4.906}, "sites": [["Na", "1a", 0, 0, 0], ["Cu", "1d", 0.5, 0.5, 0.5], ["C", "2h", 0.5, 0.5, 0.1276]]}}, "repeats": [{"of": "relaxation and ground state", "report": ["VASP relaxed NaCuC₂ again in r²SCAN, from our DFT code's structure but with its own starting spins, with VASP's own PAW files and energies of the elements. Our DFT code's values are in brackets.", "It has space group P4/mmm, with a = 3.718 Å (3.725 Å), c = 4.916 Å (4.913 Å), and no atom shifted by more than 0.001 Å within the cell.", "Formation energy: 0.281 eV per atom (0.282).", "Volume: 16.99 Å³ per atom (17.04).", "Gap: 1.06 eV (1.05)."], "run_times": {"this_calculation": ["The learned potential PET-OMat, finite-difference Hessian to precondition DFT's relaxation (4 atoms): 9 s on 4 vCPUs (Intel Xeon)."]}}], "notes_on_the_results": {"notes": ["Through its 8 C, Na shares faces with 4 Na, and edges with 4 Na. That count leaves out Cu.", "No moments survive from a start with parallel spins.", "The band gap is indirect, from M to R. The least direct gap lies at R."]}, "run_times": {"relaxation_and_ground_state": ["Our DFT code, r²SCAN single point, 2 runs (4 atoms): 4 s (150 k-points, spin-polarised) and 4 s (500 k-points) on 4 vCPUs (AMD EPYC).", "Our DFT code, r²SCAN relaxation (4 atoms, 150 k-points, 5 steps): 8 s on 4 vCPUs (AMD EPYC).", "Our DFT code, r²SCAN single point with band energies, 2 runs (4 atoms, 150 k-points): 4 s (bands at 22 k-points) and 5 s (bands at 97 k-points) on 4 vCPUs (AMD EPYC).", "Together these used 1.7 vCPU-minutes."]}}